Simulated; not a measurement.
{"series": "Core levels after adsorption of GaMe3 on bare Al₂O₃", "what_changes": "its form and face", "about": "These values are gathered from the members' own records, and the series may have further members that aren't given here. A pair of members is compared in the methods that have both. The methods disagree on it if two put it in opposite orders, each by more than any stated margin, and it's otherwise too close to tell if one is within that margin. Signs are counted likewise. A percentage is null where the mean size is within the margin. Agreement between methods doesn't show that they're right.", "quantities": [{"quantity": "Ga 2p3/2 binding energy from the clean face's vacuum level, in eV", "methods_and_checks": ["Plane-wave PAW DFT in VASP 6.6.1, as the difference of total energies with and without a core hole, corrected on a surface for the hole's periodic images. Each functional takes the same structure, which r²SCAN+rVV10 in our DFT code relaxed, mostly from a learned potential's proposal. Each element's binding energies are tied to one measured line, so the functionals' agreement on their size shows little, and it's their changes between members that test them. The runs have a frozen core, and on our test molecules r²SCAN's 2p shifts of Al, Si, P and S were on average 6 to 7% larger than all-electron PySCF's, by up to 0.6 eV, and some metals' were off by as large a share or more. A small shift whose initial- and final-state parts nearly cancel can be off by a larger one. A member with unlike atoms of an element gives the sort that its note names. Unless the quantity names an element, that atom can be of another element from one member to the next, as the one that binds comes first. Outside metals each face has its own zero, its vacuum level, so a change of binding energy between faces includes that of their potentials, and spectra wouldn't show it as it stands. Members can differ in their site and coverage, and their own records have the known errors."], "members": [{"member": "bare α-Al₂O₃(0001)", "note": "2p3/2 of Ga in GaMe3, bonded to 3 C, and to O of the surface; its sort is unchecked against measurements", "r²SCAN": 1122.7, "HSE06": 1122.71, "PBEsol": 1122.53}, {"member": "bare amorphous Al₂O₃", "note": "2p3/2 of Ga in GaMe3, bonded to 2 C, and to O of the surface; its own record has a doubt; its sort is unchecked against measurements", "r²SCAN": 1123.28, "HSE06": 1123.33, "PBEsol": 1123.12}], "agreement": {"margin": 0.1, "all methods": {"on_each_member's_sign": {"agree": 2, "disagree": 0}, "on_each_pair's_order": {"agree": 1, "disagree": 0}}, "HSE06 against r²SCAN": {"on_each_member's_sign": {"agree": 2, "disagree": 0}, "on_each_pair's_order": {"agree": 1, "disagree": 0}, "mean_difference": 0.03, "mean_absolute_difference_as_percent_of_the_mean_size": 0.0, "mean_absolute_difference_in_changes_between_members_as_percent_of_their_mean_size": 6.9}, "PBEsol against r²SCAN": {"on_each_member's_sign": {"agree": 2, "disagree": 0}, "on_each_pair's_order": {"agree": 1, "disagree": 0}, "mean_difference": -0.165, "mean_absolute_difference_as_percent_of_the_mean_size": 0.0, "mean_absolute_difference_in_changes_between_members_as_percent_of_their_mean_size": 1.7}}}, {"quantity": "shift from free GaMe3's Ga bonded to 3 C, in eV", "methods_and_checks": ["Plane-wave PAW DFT in VASP 6.6.1, as the difference of total energies with and without a core hole, corrected on a surface for the hole's periodic images. Each functional takes the same structure, which r²SCAN+rVV10 in our DFT code relaxed, mostly from a learned potential's proposal. Each element's binding energies are tied to one measured line, so the functionals' agreement on their size shows little, and it's their changes between members that test them. The runs have a frozen core, and on our test molecules r²SCAN's 2p shifts of Al, Si, P and S were on average 6 to 7% larger than all-electron PySCF's, by up to 0.6 eV, and some metals' were off by as large a share or more. A small shift whose initial- and final-state parts nearly cancel can be off by a larger one. A member with unlike atoms of an element gives the sort that its note names. Unless the quantity names an element, that atom can be of another element from one member to the next, as the one that binds comes first. Outside metals each face has its own zero, its vacuum level, so a change of binding energy between faces includes that of their potentials, and spectra wouldn't show it as it stands. Members can differ in their site and coverage, and their own records have the known errors."], "members": [{"member": "bare α-Al₂O₃(0001)", "note": "2p3/2 of Ga in GaMe3, bonded to 3 C, and to O of the surface; counted from free GaMe3's Ga bonded to 3 C; its sort is unchecked against measurements", "r²SCAN": -0.46, "HSE06": -0.45, "PBEsol": -0.54}, {"member": "bare amorphous Al₂O₃", "note": "2p3/2 of Ga in GaMe3, bonded to 2 C, and to O of the surface; counted from free GaMe3's Ga bonded to 3 C; its own record has a doubt; its sort is unchecked against measurements", "r²SCAN": 0.12, "HSE06": 0.18, "PBEsol": 0.04}], "agreement": {"margin": 0.1, "all methods": {"on_each_member's_sign": {"agree": 1, "disagree": 0, "too_close_to_tell": 1}, "on_each_pair's_order": {"agree": 1, "disagree": 0}}, "HSE06 against r²SCAN": {"on_each_member's_sign": {"agree": 2, "disagree": 0}, "on_each_pair's_order": {"agree": 1, "disagree": 0}, "mean_difference": 0.035, "mean_absolute_difference_as_percent_of_the_mean_size": 12.1, "mean_absolute_difference_in_changes_between_members_as_percent_of_their_mean_size": 8.6}, "PBEsol against r²SCAN": {"on_each_member's_sign": {"agree": 1, "disagree": 0, "too_close_to_tell": 1}, "on_each_pair's_order": {"agree": 1, "disagree": 0}, "mean_difference": -0.08, "mean_absolute_difference_as_percent_of_the_mean_size": 27.6, "mean_absolute_difference_in_changes_between_members_as_percent_of_their_mean_size": 0.0}}}, {"quantity": "C 1s binding energy from the clean face's vacuum level, in eV", "methods_and_checks": ["Plane-wave PAW DFT in VASP 6.6.1, as the difference of total energies with and without a core hole, corrected on a surface for the hole's periodic images. Each functional takes the same structure, which r²SCAN+rVV10 in our DFT code relaxed, mostly from a learned potential's proposal. Each element's binding energies are tied to one measured line, so the functionals' agreement on their size shows little, and it's their changes between members that test them. The runs have a frozen core, and on our test molecules r²SCAN's 2p shifts of Al, Si, P and S were on average 6 to 7% larger than all-electron PySCF's, by up to 0.6 eV, and some metals' were off by as large a share or more. A small shift whose initial- and final-state parts nearly cancel can be off by a larger one. A member with unlike atoms of an element gives the sort that its note names. Unless the quantity names an element, that atom can be of another element from one member to the next, as the one that binds comes first. Outside metals each face has its own zero, its vacuum level, so a change of binding energy between faces includes that of their potentials, and spectra wouldn't show it as it stands. Members can differ in their site and coverage, and their own records have the known errors."], "members": [{"member": "bare α-Al₂O₃(0001)", "note": "1s of C in GaMe3, bonded to 3 H and Ga, and to Al of the surface; its sort is unchecked against measurements", "r²SCAN": 289.6, "HSE06": 289.62, "PBEsol": 289.67}, {"member": "bare amorphous Al₂O₃", "note": "1s of C in GaMe3, bonded to 3 H, and to Al of the surface; its own record has a doubt; its sort is unchecked against measurements", "r²SCAN": 289.69, "HSE06": 289.75, "PBEsol": 289.74}], "agreement": {"margin": 0.1, "all methods": {"on_each_member's_sign": {"agree": 2, "disagree": 0}, "on_each_pair's_order": {"agree": 0, "disagree": 0, "too_close_to_tell": 1}}, "HSE06 against r²SCAN": {"on_each_member's_sign": {"agree": 2, "disagree": 0}, "on_each_pair's_order": {"agree": 0, "disagree": 0, "too_close_to_tell": 1}, "mean_difference": 0.04, "mean_absolute_difference_as_percent_of_the_mean_size": 0.0, "mean_absolute_difference_in_changes_between_members_as_percent_of_their_mean_size": null}, "PBEsol against r²SCAN": {"on_each_member's_sign": {"agree": 2, "disagree": 0}, "on_each_pair's_order": {"agree": 0, "disagree": 0, "too_close_to_tell": 1}, "mean_difference": 0.06, "mean_absolute_difference_as_percent_of_the_mean_size": 0.0, "mean_absolute_difference_in_changes_between_members_as_percent_of_their_mean_size": null}}}, {"quantity": "shift from free GaMe3's C bonded to 3 H and Ga, in eV", "methods_and_checks": ["Plane-wave PAW DFT in VASP 6.6.1, as the difference of total energies with and without a core hole, corrected on a surface for the hole's periodic images. Each functional takes the same structure, which r²SCAN+rVV10 in our DFT code relaxed, mostly from a learned potential's proposal. Each element's binding energies are tied to one measured line, so the functionals' agreement on their size shows little, and it's their changes between members that test them. The runs have a frozen core, and on our test molecules r²SCAN's 2p shifts of Al, Si, P and S were on average 6 to 7% larger than all-electron PySCF's, by up to 0.6 eV, and some metals' were off by as large a share or more. A small shift whose initial- and final-state parts nearly cancel can be off by a larger one. A member with unlike atoms of an element gives the sort that its note names. Unless the quantity names an element, that atom can be of another element from one member to the next, as the one that binds comes first. Outside metals each face has its own zero, its vacuum level, so a change of binding energy between faces includes that of their potentials, and spectra wouldn't show it as it stands. Members can differ in their site and coverage, and their own records have the known errors."], "members": [{"member": "bare α-Al₂O₃(0001)", "note": "1s of C in GaMe3, bonded to 3 H and Ga, and to Al of the surface; counted from free GaMe3's C bonded to 3 H and Ga; its sort is unchecked against measurements", "r²SCAN": 0.03, "HSE06": 0.02, "PBEsol": 0.0}, {"member": "bare amorphous Al₂O₃", "note": "1s of C in GaMe3, bonded to 3 H, and to Al of the surface; counted from free GaMe3's C bonded to 3 H and Ga; its own record has a doubt; its sort is unchecked against measurements", "r²SCAN": 0.11, "HSE06": 0.15, "PBEsol": 0.06}], "agreement": {"margin": 0.1, "all methods": {"on_each_member's_sign": {"agree": 0, "disagree": 0, "too_close_to_tell": 2}, "on_each_pair's_order": {"agree": 0, "disagree": 0, "too_close_to_tell": 1}}, "HSE06 against r²SCAN": {"on_each_member's_sign": {"agree": 1, "disagree": 0, "too_close_to_tell": 1}, "on_each_pair's_order": {"agree": 0, "disagree": 0, "too_close_to_tell": 1}, "mean_difference": 0.015, "mean_absolute_difference_as_percent_of_the_mean_size": null, "mean_absolute_difference_in_changes_between_members_as_percent_of_their_mean_size": null}, "PBEsol against r²SCAN": {"on_each_member's_sign": {"agree": 0, "disagree": 0, "too_close_to_tell": 2}, "on_each_pair's_order": {"agree": 0, "disagree": 0, "too_close_to_tell": 1}, "mean_difference": -0.04, "mean_absolute_difference_as_percent_of_the_mean_size": null, "mean_absolute_difference_in_changes_between_members_as_percent_of_their_mean_size": null}}}, {"quantity": "shift from the substrate's own line, of a surface atom that the species has changed, in eV", "methods_and_checks": ["Plane-wave PAW DFT in VASP 6.6.1, as the difference of total energies with and without a core hole, corrected on a surface for the hole's periodic images. Each functional takes the same structure, which r²SCAN+rVV10 in our DFT code relaxed, mostly from a learned potential's proposal. Each element's binding energies are tied to one measured line, so the functionals' agreement on their size shows little, and it's their changes between members that test them. The runs have a frozen core, and on our test molecules r²SCAN's 2p shifts of Al, Si, P and S were on average 6 to 7% larger than all-electron PySCF's, by up to 0.6 eV, and some metals' were off by as large a share or more. A small shift whose initial- and final-state parts nearly cancel can be off by a larger one. A member with unlike atoms of an element gives the sort that its note names. Unless the quantity names an element, that atom can be of another element from one member to the next, as the one that binds comes first. Outside metals each face has its own zero, its vacuum level, so a change of binding energy between faces includes that of their potentials, and spectra wouldn't show it as it stands. Members can differ in their site and coverage, and their own records have the known errors."], "members": [{"member": "bare α-Al₂O₃(0001)", "note": "1s of surface O bonded to 3 Al, and to Ga of the species; its sort is unchecked against measurements", "r²SCAN": 0.7, "HSE06": 0.73, "PBEsol": 0.68}, {"member": "bare amorphous Al₂O₃", "note": "1s of surface O bonded to 2 Al, and to Ga of the species; its own record has a doubt; its sort is unchecked against measurements", "r²SCAN": -0.41, "HSE06": -0.39, "PBEsol": -0.34}], "agreement": {"margin": 0.1, "all methods": {"on_each_member's_sign": {"agree": 2, "disagree": 0}, "on_each_pair's_order": {"agree": 1, "disagree": 0}}, "HSE06 against r²SCAN": {"on_each_member's_sign": {"agree": 2, "disagree": 0}, "on_each_pair's_order": {"agree": 1, "disagree": 0}, "mean_difference": 0.025, "mean_absolute_difference_as_percent_of_the_mean_size": 4.5, "mean_absolute_difference_in_changes_between_members_as_percent_of_their_mean_size": 0.9}, "PBEsol against r²SCAN": {"on_each_member's_sign": {"agree": 2, "disagree": 0}, "on_each_pair's_order": {"agree": 1, "disagree": 0}, "mean_difference": 0.025, "mean_absolute_difference_as_percent_of_the_mean_size": 8.1, "mean_absolute_difference_in_changes_between_members_as_percent_of_their_mean_size": 8.1}}}]}